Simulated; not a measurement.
{"material": "amorphous As₇Se₉₃", "nominal_atomic_percent": {"As": 7.0, "Se": 93.0}, "how_its_cells_were_made": "A learned potential (a NEP) cooled 6 melts of about 101 atoms (starting temperature 1200 K) at 0.7 K/ps, under 0.3 GPa, and another, PET-MAD, annealed them. VASP, in r²SCAN+rVV10 without spin, then relaxed each glass's atoms and volume at 0 K. The melts were cooled under a load, which was chosen to bring six trial glasses near their measured densities. So fast a quench leaves more disorder than a real glass has, and the composition may really crystallise or unmix.", "cell": "Number 6 of 6. One cell's values scatter about the glass's.", "atoms_in_the_cell": {"As": 6, "Se": 92}, "structure": {"method": "A learned potential's quench, last relaxed in r²SCAN+rVV10 by our DFT code.", "cubic_cell_side_angstrom": 14.482, "positions_angstrom": {"As": [[8.99, 7.14, 4.62], [10.94, 4.21, 3.23], [3.81, 3.3, 13.61], [9.24, 5.15, 10.57], [4.45, 13.06, 7.21], [9.93, 11.54, 12.83]], "Se": [[8.68, 14.01, 6.73], [8.25, 3.47, 9.08], [6.56, 5.08, 6.3], [11.36, 2.19, 1.99], [6.0, 0.97, 9.06], [0.34, 1.25, 2.67], [2.17, 8.41, 7.63], [9.75, 0.14, 10.48], [4.74, 13.05, 13.62], [13.05, 12.3, 2.41], [3.39, 2.3, 11.47], [7.58, 11.09, 13.29], [8.02, 4.56, 12.61], [1.77, 2.24, 4.26], [13.42, 8.85, 9.24], [1.79, 4.69, 13.67], [6.78, 2.54, 2.43], [6.34, 2.93, 10.39], [5.52, 1.57, 5.74], [4.4, 8.35, 2.24], [7.72, 13.48, 3.24], [13.57, 0.65, 10.83], [3.54, 13.05, 10.26], [0.7, 8.11, 3.91], [8.32, 11.79, 7.4], [12.29, 7.44, 10.71], [5.67, 13.89, 10.82], [3.83, 4.6, 2.31], [3.94, 8.17, 12.58], [6.9, 6.86, 7.76], [10.3, 8.5, 11.37], [11.77, 1.8, 7.36], [4.69, 11.76, 2.47], [0.51, 11.9, 9.13], [1.79, 6.18, 8.0], [13.94, 5.78, 7.25], [2.68, 12.93, 2.86], [2.19, 13.51, 6.35], [6.94, 10.89, 11.04], [8.53, 9.49, 4.29], [6.65, 7.85, 1.45], [9.46, 3.41, 4.96], [12.41, 13.26, 0.37], [10.25, 11.17, 8.61], [9.13, 7.3, 7.03], [9.99, 6.74, 0.7], [2.67, 14.2, 13.51], [12.99, 10.02, 1.87], [13.17, 4.23, 11.07], [14.16, 5.42, 1.66], [11.02, 9.47, 13.4], [1.64, 5.34, 11.38], [11.46, 5.72, 13.62], [10.72, 3.87, 6.88], [9.15, 4.82, 1.73], [1.7, 8.55, 12.35], [0.73, 2.84, 8.26], [4.27, 11.05, 0.26], [2.02, 4.52, 3.92], [2.72, 1.65, 8.23], [13.4, 6.59, 3.52], [4.15, 3.08, 6.92], [1.35, 10.95, 12.69], [3.81, 4.49, 10.65], [4.7, 8.09, 10.3], [13.44, 6.74, 14.32], [8.06, 9.61, 1.96], [5.44, 11.73, 5.47], [10.12, 12.7, 0.44], [13.31, 13.0, 7.95], [1.73, 11.88, 4.72], [8.42, 0.66, 12.33], [3.39, 6.55, 1.07], [7.86, 0.57, 1.56], [2.98, 1.49, 0.54], [11.74, 13.79, 11.45], [9.13, 2.63, 13.38], [5.47, 9.51, 6.33], [12.64, 1.04, 3.57], [3.54, 8.41, 5.63], [0.73, 9.25, 1.85], [10.95, 3.53, 10.39], [11.94, 11.38, 6.98], [13.87, 2.08, 6.38], [4.91, 1.59, 3.43], [6.96, 8.53, 10.65], [4.14, 11.29, 8.78], [13.72, 2.38, 12.4], [13.1, 7.91, 7.06], [14.02, 11.29, 11.32], [9.65, 13.66, 4.62], [6.69, 6.31, 4.32]]}}, "density": {"method": "The volume that VASP's r²SCAN+rVV10 gave after the learned potential's quench.", "known_error": "It was about 4% under the measured density in 32 chalcogenide glasses and films.", "g_per_cm3": 4.22}, "thermal_conductivity": {"method": "Calculated by the harmonic theory of Allen and Feldman, in r²SCAN+rVV10 without spin, by our plane-wave PAW DFT code. That relaxed the cell's atoms again at its volume, to 0.003 eV/Å, and found its force constants by perturbation theory, at 300 eV and Γ. They were interpolated to 4×4×4 wavevectors, with the long-ranged forces of the Born charges. A mode's diffusivity sums its couplings to the others by the heat flux, and we gave that sum's delta function a Gaussian's standard deviation of 0.36 meV, which is four spacings of the lower half of the modes. The modes have Bose–Einstein statistics, and the structure is frozen at every temperature. Anharmonicity, the long free paths of sound waves, any electrons' heat and a film's interfaces are left out.", "known_error": "It usually reads low, and it failed its check on changes. For about 35 chalcogenide glasses and films at room temperature, it gave a median of about 0.75 of the measured value, and 0.6 to 1.15 for eight in ten. Most bulk selenides read about 0.7, as did Ge₂Sb₂Te₅, the best-measured film, while one laboratory's films and two Te-rich glasses mostly read high. It followed the changes among bulk Ge–Ga–Se glasses, but among like tellurides it did worse than assuming none. Other temperatures are unchecked, and many such glasses soften or crystallise below 600 K.", "at_300_k_w_per_m_k": 0.128, "along_x_y_and_z_at_300_k_w_per_m_k": [0.133, 0.122, 0.129], "by_temperature_w_per_m_k": {"100 K": 0.118, "150 K": 0.124, "200 K": 0.126, "250 K": 0.127, "300 K": 0.128, "400 K": 0.129, "500 K": 0.129, "600 K": 0.129}}, "dielectric_response": {"method": "Perturbation theory in r²SCAN+rVV10 by our DFT code, on one shifted k-point, with the ions' part from the harmonic modes at Γ. One soft mode can dominate that part in a cell.", "known_error": "These weren't checked against measurements, and defect levels in a quenched cell's gap can inflate them. In 99 chalcogenide cells the electronic constant was a median 6% above that of a method in VASP, and the static one 9%. In this cell, the program warned that the k-points may be too few for this response.", "electronic_dielectric_constant": 7.72, "static_dielectric_constant": 9.66, "mean_born_charges_e": {"As": 1.31, "Se": -0.09}}, "run_times": ["r²SCAN+rVV10 relaxation, perturbation theory with a field and Allen–Feldman sums in our DFT code (98 atoms): 1,889 s on 16 vCPUs (AMD EPYC)."]}